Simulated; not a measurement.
{"formula": "Gd3Mg3CuAl2", "space_group": "P-62m", "property": "Bader charges", "method": {"name": "r²SCAN, with Bader's analysis of the density", "program": "our DFT code", "known_error": "In our tests on over 100 crystals, our DFT code's and VASP's mean charges of an element differed by 0.01 e in the median, and by about 0.3 e at most, in perchlorates, where our DFT code's match a calculation with all the electrons."}, "notes": ["A Bader charge is not an oxidation state: in a salt it's usually smaller, and in an alloy it also counts how the atoms share the space.", "Our own script averages the atoms' charges, and gives any maximum of the density on a bond between two like atoms of a non-metal or metalloid to those atoms.", "Electrons between the atoms, as in an electride, count as an atom's unless the density has a maximum there.", "The remaining notes are on the crystal's structure and ground state.", "r²SCAN can choose the wrong magnetic order in a metal."], "caution": "The crystal's structure or ground state is in some doubt; see the notes after the results.", "values": {"mean_charges_e": {"Gd": 1.24, "Mg": 1.26, "Cu": -2.86, "Al": -2.32}, "mean_basin_volumes_Å3": {"Gd": 21.7, "Mg": 9.2, "Cu": 40.0, "Al": 38.8}}, "structure": {"cell": {"a": 7.4, "c": 4.431}, "sites": [["Gd", "3f", 0.4096, 0, 0], ["Mg", "3g", 0.7626, 0, 0.5], ["Cu", "1a", 0, 0, 0], ["Al", "2d", "1/3", "2/3", 0.5]], "relaxed_in": "r²SCAN", "starting_structure": "a calculated one from the Open Quantum Materials Database"}, "ground_state": {"method": "r²SCAN", "program": "our DFT code", "energy_above_hull_meV_per_atom": 22, "magnetic_order": "antiferromagnetic", "kind_of_order_is_decided_in_this_method": false}, "notes_on_the_results": {"notes": ["The remaining notes are on the crystal's structure and ground state.", "The magnetic order is undecided, since the lowest states are too close to rank with confidence.", "In its magnetic order, a distortion shifts atoms by up to 0.01 Å, which is averaged out in the structure that is given."]}, "run_times": {"this_property": ["Our DFT code, r²SCAN single point with Bader charges (18 atoms, 288 k-points, spin-polarised): 89 s on 16 vCPUs (AMD EPYC)."]}}